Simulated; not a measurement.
{"formula": "Y8Si3Te3Se", "space_group": "R-3m", "property": "plasma frequency and Fermi velocity", "method": {"name": "r²SCAN+rVV10", "program": "The DFT code and BoltzTraP2 26.3.1", "known_error": "In our tests on 28 metals, its plasma frequencies missed the measured ones by 13% in the median and were mostly too high, most of all in the magnets Fe and FeSn, at 1.7 and 2.6 times the measured."}, "notes": ["BoltzTraP2 interpolated the bands from 65 irreducible k-points. The sums over the Fermi surface are at 300 K, without spin–orbit coupling. The plasma frequency is Drude's, unscreened. All electrons are taken to have one mean free path λ, which isn't calculated. Correlations that make electrons heavier are left out."], "values": {"plasma_frequency_eV": 2.34, "rms_fermi_velocity_1e5_m_per_s": 3.93, "resistivity_times_mean_free_path_1e-16_ohm_m2": 38.6, "lowest_plasma_frequency_eV": 2.01, "highest_plasma_frequency_eV": 2.49, "resistivity_times_mean_free_path_along_best_axis_1e-16_ohm_m2": 34.5, "resistivity_times_mean_free_path_along_worst_axis_1e-16_ohm_m2": 50.9}, "structure": {"cell": {"a": 8.351, "c": 20.799}, "sites": [["Y", "6c", 0, 0, 0.2397], ["Y", "18h", 0.16, 0.84, 0.0914], ["Si", "9d", 0.5, 0, 0.5], ["Te", "9e", 0.5, 0, 0], ["Se", "3b", 0, 0, 0.5]], "relaxed_in": "r²SCAN+rVV10", "starting_structure": "a calculated one from the Alexandria database"}, "ground_state": {"method": "r²SCAN+rVV10", "program": "dft", "energy_above_hull_meV_per_atom": 72, "magnetic_order": "none"}, "notes_on_the_results": {"notes": ["The plasma frequency is 2.49 eV in the ab plane and 2.01 along c, with a root mean square of 2.34. On their own k-mesh, these sums have 0.38 states per eV and atom at the Fermi level.", "The resistivity times λ is 34.5 × 10⁻¹⁶ Ω m² in the ab plane and 50.9 along c, with a harmonic mean of 38.6."]}, "run_times": {"this_property": ["r²SCAN+rVV10 single point with band energies, 3 runs (15 atoms, 5×5×5 k-mesh): from 8 s (bands at 32 k-points) to 28 s (bands at 320 k-points) on 16 vCPUs (AMD EPYC), summing to 52 s.", "BoltzTraP2, band interpolation and Boltzmann transport, 2 runs (15 atoms, 4 bands): 2 s (32 irreducible k-points) and 2 s (65 irreducible k-points) on 4 vCPUs (Intel Xeon).", "Together these used 14 vCPU-minutes."]}}